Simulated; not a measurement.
{"formula": "Sr2Pd4Ge3As", "space_group": "P-4m2", "property": "Bader charges", "method": {"name": "r²SCAN, with Bader's analysis of the density", "program": "our DFT code", "known_error": "In our tests on over 100 crystals, our DFT code's and VASP's mean charges of an element differed by 0.01 e in the median, and by about 0.3 e at most, in perchlorates, where our DFT code's match a calculation with all the electrons."}, "notes": ["A Bader charge is not an oxidation state: in a salt it's usually smaller, and in an alloy it also counts how the atoms share the space.", "Our own script averages the atoms' charges, and gives any maximum of the density on a bond between two like atoms of a non-metal or metalloid to those atoms.", "Electrons between the atoms, as in an electride, count as an atom's unless the density has a maximum there."], "values": {"mean_charges_e": {"Sr": 1.42, "Pd": -0.62, "Ge": 0.0, "As": -0.38}, "mean_basin_volumes_Å3": {"Sr": 18.2, "Pd": 21.2, "Ge": 19.0, "As": 20.8}}, "structure": {"cell": {"a": 4.464, "c": 9.998}, "sites": [["Sr", "2g", 0, 0.5, 0.2549], ["Pd", "1a", 0, 0, 0], ["Pd", "1b", 0.5, 0.5, 0], ["Pd", "2g", 0, 0.5, 0.6265], ["Ge", "1c", 0.5, 0.5, 0.5], ["Ge", "2g", 0, 0.5, 0.8806], ["As", "1d", 0, 0, 0.5]], "relaxed_in": "r²SCAN", "starting_structure": "a calculated one from the Alexandria database"}, "ground_state": {"method": "r²SCAN", "program": "our DFT code", "energy_above_hull_meV_per_atom": 46, "magnetic_order": "none"}, "run_times": {"this_property": ["Our DFT code, r²SCAN single point with Bader charges (10 atoms, 432 k-points): 46 s on 4 vCPUs (AMD EPYC)."]}}